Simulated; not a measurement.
{"property": "formation energy and charge levels of a defect in a 2D semiconductor or insulator", "host": "monolayer WSe₂ (2H) under 4% biaxial tension", "formula": "WSe2", "defect": "Au on a site of Se", "symbol": "Au_Se", "series": ["Atoms on a site of Se, in monolayer WSe₂ under 4% biaxial tension, with what is put in changing", "Au_Se in monolayer WSe₂, with the biaxial strain changing"], "method": "Plane-wave PAW DFT in our DFT code, on a free-standing monolayer that repeats only in its plane, with no symmetry and no vibrations. r²SCAN+rVV10 made 64 rough relaxations in a cell of 48 sites at one k-point, from different sites, remade bonds, random moves and net spins, and from the lowest neutral shapes among 120 relaxations in a learned potential. The search had no starts from the learned potential PET-MAD. In 3,051 other cases its starts gave a neutral form over 0.1 eV (4% of a typical gap) below the other first starts' in 1.0%, and such a form of another defect in 2.4%. That test covered only neutral states. r²SCAN+rVV10 relaxed the lowest few at each charge in the main cell of 108 sites at Γ, and HSE06, which has no dispersion here, relaxed the lowest few of those, and each charge's shape at the next. r²SCAN+rVV10 also tried HSE06's lowest. rev-vdW-DF2 relaxed only r²SCAN+rVV10's lowest, or failing that HSE06's. Each of these three functionals has its own lattice, which is strained and held. Forces were brought under 0.025 eV/Å. The charges from −2 to +2 were tried. The screened hybrid is a single point on HSE06's structure. It is r²SCAN with a share of exact exchange that follows the sheet's calculated screening, from 6% at short range to 100% at long range. Spin–orbit coupling is only in the values that name it, which are single points with any moment along the normal. Each listed charge's lowest state in the main cell was tested by our DFT code's search for lower electronic states. A charged cell is corrected to a lone defect by our own form of the dielectric-slab correction (after Komsa and others, Phys. Rev. X 4, 031044), with r²SCAN+rVV10's static polarisabilities and the far atoms' potentials.", "lab_check_and_known_error": "This kind missed its lab check for levels, sites and ionisation energies, and passed it for the type of doping. The levels were measured by tunnelling in Mo and W dichalcogenides on substrates, while these sheets are free, and are themselves uncertain by 0.1 to 0.35 eV. With spin–orbit shifts added, HSE06's one-electron levels missed 21 measured depths by 0.30 eV on average (14% of the gap, against a mark of 10%), mostly by being shallower, and ordered 87% of clearly different pairs rightly. Its charge transition levels missed 12 by 0.29 eV (15%), the screened hybrid's by 0.27 (14%), and both ordered only 55% rightly. HSE06 had the measured type of doping in 24 of 26 cases, and the site, shape or spin in 10 of 14, some of them measured on thicker crystals, and two hosts' ionisation energies missed by 3% on average. Before doubtful measurements were set aside those were 25 of 29, 10 of 15 and, for three hosts, 6%. No formation energy was checked against a measurement. In r²SCAN+rVV10, and mostly in Mo and W dichalcogenides, a cell about twice as large moved formation energies and levels by 0.02 eV on average (under 1% of the mean energy or gap), though a shallow carrier's can move by 0.2. In that functional VASP repeated 49 formation energies to 0.02 eV on average (0.7% of their mean size), and 99 levels to under 0.01 eV (0.3% of the gap). In 59 cases from across this kind, a search with three times the starts found an HSE06 state that was over 0.1 eV lower (4% of a typical gap) at 10 of 195 charges, by up to 0.85 eV, though at none in a Mo or W dichalcogenide.", "definitions": "A defect counts as named while its guests stay near their sites and no other atom leaves its own by most of a bond. Other defects of the same atoms, such as swaps, weren't searched in full. Charge transition levels are thermodynamic, between the lowest shapes and spins found at each charge, and include the weakly screened energy of charging a sheet in vacuum. Of the band gaps, only the screened hybrid's and G₀W₀'s have that energy too, so a level just beyond another method's edge (a negative depth) can be inside a free sheet's gap. The screened hybrid's depths can be a few tenths of an eV too large, as its gap is mostly wider than G₀W₀'s and lacks spin–orbit coupling. A substrate or a dielectric would narrow the gap, and make donors and acceptors shallower. A carrier spreads over the cell if its mean weight on the outer half of the atoms is over 60% of that on all. A charge that is only such a carrier isn't counted, and a method that doesn't hold a charge has no value for its levels. A defect that is positive at mid-gap acts as a donor, and one that is negative as an acceptor, while a neutral one may still be a deep trap. There two charges are given where a level lies within 0.1 eV, and a neutral defect's spread carrier counts as given up. The screening length is 2π times the in-plane polarisability. One-electron levels are Kohn–Sham eigenvalues above that method's valence band, aligned by the far atoms with no charge correction. They're among the ten bands on either side of the last filled one, less those that spread over the cell. Without spin or spin–orbit coupling each holds two electrons. HSE06's solid reservoirs have r²SCAN+rVV10's cells, which are scaled to its own minimum unless they hold layers, chains or molecules. In a limit that is rich in one of the host's elements, the monolayer sets the other's, and no further compound is considered. A method in which the monolayer is unstable against its elements has no such limits. Heights count from the bent sheet, and nearest atoms are in Å from the defect's middle, with z along the normal. Moments are Hirshfeld's. A small v is a vacancy.", "notes": ["At the charge +2, r²SCAN+rVV10 didn't hold a further hole at the defect.", "At the charge -2, HSE06 didn't hold a further electron at the defect.", "In HSE06 the charge -1 is stable over less than 0.15 eV, which is within the method's error."], "host_values": {"lattice_constants_Å": {"HSE06": [3.419], "r²SCAN+rVV10": [3.431], "rev-vdW-DF2": [3.437]}, "bonds_in_HSE06_Å": {"W–Se": [2.55]}, "band_gap_eV": {"HSE06": 1.49, "screened hybrid": 1.95, "r²SCAN+rVV10": 1.12, "rev-vdW-DF2": 1.09, "r²SCAN+rVV10 with spin–orbit coupling": 0.96}, "valence_band_from_the_vacuum_eV": {"HSE06": -5.59, "screened hybrid": -5.85, "r²SCAN+rVV10": -5.4, "rev-vdW-DF2": -5.42, "r²SCAN+rVV10 with spin–orbit coupling": -5.26}, "static_screening_length_in_r²SCAN+rVV10_Å": 47.7, "formation_energy_eV_per_formula_unit": {"HSE06": -1.8, "r²SCAN+rVV10": -1.48, "rev-vdW-DF2": -1.35}}, "formation_energy_when_neutral_eV": {"from fcc Au and solid Se (P3_121)": {"HSE06": 3.48, "r²SCAN+rVV10": 3.55, "rev-vdW-DF2": 3.24}, "on the two limits": "They are lower bounds, since a guest's own compounds with the host's elements may form first, which can raise them by several eV.", "W-rich, with Au from fcc Au": {"HSE06": 2.58, "r²SCAN+rVV10": 2.81, "rev-vdW-DF2": 2.56}, "Se-rich, with Au from fcc Au": {"HSE06": 3.48, "r²SCAN+rVV10": 3.55, "rev-vdW-DF2": 3.24}}, "charge_with_the_Fermi_level_at_mid_gap": {"HSE06": "0", "screened hybrid": "0", "r²SCAN+rVV10": "0", "rev-vdW-DF2": "0"}, "charges_stable_within_the_gap": {"HSE06": [1, 0, -1], "screened hybrid": [1, 0, -1]}, "charge_transition_levels": [{"transition": "(+1/0)", "from_the_vacuum_eV": {"HSE06": -5.04, "screened hybrid": -5.05, "r²SCAN+rVV10": -5.06, "rev-vdW-DF2": -5.06, "r²SCAN+rVV10 with spin–orbit coupling": -5.06}, "above_the_valence_band_eV": {"HSE06": 0.55, "screened hybrid": 0.8, "r²SCAN+rVV10": 0.34, "rev-vdW-DF2": 0.37, "r²SCAN+rVV10 with spin–orbit coupling": 0.2}, "below_the_conduction_band_eV": {"HSE06": 0.94, "screened hybrid": 1.16, "r²SCAN+rVV10": 0.77, "rev-vdW-DF2": 0.73, "r²SCAN+rVV10 with spin–orbit coupling": 0.76}}, {"transition": "(0/-1)", "from_the_vacuum_eV": {"HSE06": -4.23, "screened hybrid": -4.23, "r²SCAN+rVV10": -4.26, "rev-vdW-DF2": -4.22, "r²SCAN+rVV10 with spin–orbit coupling": -4.25}, "above_the_valence_band_eV": {"HSE06": 1.36, "screened hybrid": 1.61, "r²SCAN+rVV10": 1.15, "rev-vdW-DF2": 1.2, "r²SCAN+rVV10 with spin–orbit coupling": 1.01}, "below_the_conduction_band_eV": {"HSE06": 0.12, "screened hybrid": 0.34, "r²SCAN+rVV10": -0.03, "rev-vdW-DF2": -0.11, "r²SCAN+rVV10 with spin–orbit coupling": -0.04}}], "agreement_of_the_methods": "HSE06, r²SCAN+rVV10 and rev-vdW-DF2 agree on the sign of the formation energy from the elements, and span 0.31 eV, or 9% of the largest. HSE06, screened hybrid, r²SCAN+rVV10 and rev-vdW-DF2 agree on its charge at mid-gap. From the vacuum, the 4 functionals' (+1/0) levels span 0.02 eV, or 1% of HSE06's gap. From the vacuum, the 4 functionals' (0/-1) levels span 0.04 eV, or 3% of HSE06's gap.", "states": [{"charge": 1, "method": "HSE06", "net_spin_μB": 0, "structure": "One Au lies 0.25 Å outwards from a site of Se, with 3 W at 2.75 Å.", "Bader_charges_e": ["Au -0.29"], "one_electron_levels_in_the_gap_eV": {"HSE06": ["1.15 (×2): empty, 63% on W, 24% on Se, 13% on Au"], "r²SCAN+rVV10 with spin–orbit coupling": ["0.55 (×2): empty", "0.62 (×2): empty"]}, "charge_correction_eV": 0.72, "nearest_atoms": ["Au 0.00 0.00 1.87", "W -1.74 1.00 -0.02", "W -0.01 -2.00 -0.02", "W 1.73 1.00 -0.02", "Se -0.01 0.00 -1.57", "Se 1.70 -2.95 1.62", "Se 3.40 0.00 1.62", "Se 1.70 2.95 1.62", "Se -1.71 2.95 1.62", "Se -3.41 0.00 1.62", "Se -1.71 -2.95 1.62"]}, {"charge": 0, "method": "HSE06", "net_spin_μB": 1, "structure": "One Au lies 0.19 Å outwards from a site of Se, with 3 W at 2.71 and 2.75 (×2) Å.", "largest_moments_μB": ["W 0.46", "W 0.41", "Au 0.12", "W -0.10"], "Bader_charges_e": ["Au -0.35"], "one_electron_levels_in_the_gap_eV": {"HSE06": ["0.57: up, filled, 62% on W, 24% on Se, 13% on Au", "1.31: up, empty, 70% on W, 21% on Se, 10% on Au"], "r²SCAN+rVV10 with spin–orbit coupling": ["0.45: filled", "0.76: empty", "0.85: empty", "0.94: empty"]}, "nearest_atoms": ["Au 0.00 0.00 1.80", "W 1.76 1.01 0.00", "W 0.09 -2.03 -0.03", "W -1.72 1.10 -0.04", "Se 0.02 0.01 -1.56", "Se -1.64 -2.93 1.61", "Se -3.37 0.04 1.61", "Se 1.73 2.97 1.62", "Se 3.44 0.01 1.62", "Se -1.68 3.01 1.62", "Se 1.77 -2.96 1.63"]}, {"charge": -1, "method": "HSE06", "net_spin_μB": 2, "structure": "One Au lies 0.11 Å outwards from a site of Se, with 3 W at 2.73 Å.", "largest_moments_μB": ["W 0.58", "W 0.58", "W 0.58", "Au 0.23", "W -0.11", "W -0.11", "W -0.11"], "Bader_charges_e": ["Au -0.41"], "one_electron_levels_in_the_gap_eV": {"HSE06": ["0.74 (×2): up, filled, 64% on W, 23% on Se, 13% on Au", "0.10: down, filled, 64% on W, 35% on Se"], "r²SCAN+rVV10 with spin–orbit coupling": ["0.61 (×2): filled"]}, "charge_correction_eV": 0.66, "nearest_atoms": ["Au 0.00 0.00 1.73", "W 0.00 -2.08 -0.03", "W 1.80 1.04 -0.03", "W -1.80 1.04 -0.04", "Se 0.00 0.00 -1.54", "Se -1.71 2.97 1.62", "Se 1.71 -2.97 1.62", "Se 3.43 0.00 1.62", "Se 1.71 2.97 1.62", "Se -3.43 0.00 1.62", "Se -1.71 -2.97 1.62"], "next_states_found": [{"higher_by_eV": {"HSE06": 0.15}, "net_spin_μB": 0, "structure": "One Au lies 0.12 Å outwards from a site of Se, with 3 W at 2.71 (×2) and 2.77 Å. Its moments are opposed (a broken-symmetry state), so this isn't a true gap between multiplets."}]}], "run_times": ["r²SCAN+rVV10 single point in our DFT code (48 atoms): 34 s on 4 vCPUs (Intel Xeon).", "r²SCAN+rVV10 rough relaxations of the search, up to eight in turn, in our DFT code, 18 runs (48 atoms): 33 to 2,422 s each on 4 vCPUs (AMD EPYC 9755).", "relaxations with a learned potential, and not DFT (48 atoms): 4 s on one shared H100.", "r²SCAN+rVV10 single point in our DFT code, 5 runs (108 atoms): 76 to 197 s each on 16 vCPUs (AMD EPYC 9755, Intel Xeon, Intel Xeon 6975P-C).", "r²SCAN+rVV10 relaxation in our DFT code, 10 runs (108 atoms): 163 to 598 s each on 16 vCPUs (AMD EPYC 9755, Intel Xeon 6975P-C).", "HSE06 single point in our DFT code (108 atoms): 291 s on 16 vCPUs (AMD EPYC 9755).", "HSE06 relaxation in our DFT code, 8 runs (108 atoms): 14 to 50 s each on one H100.", "HSE06 search for a lower electronic state in our DFT code, 3 runs (108 atoms): 48 to 55 s each on one H100.", "r²SCAN+rVV10 search for a lower electronic state in our DFT code, 4 runs (108 atoms): 597 to 1,843 s each on 16 vCPUs (AMD EPYC 9755, Intel Xeon 6975P-C).", "screened hybrid single point in our DFT code (108 atoms): 25 s on one H100.", "screened hybrid single point with a search for a lower electronic state in our DFT code, 3 runs (108 atoms): 46 to 131 s each on one H100.", "rev-vdW-DF2 single point in our DFT code (108 atoms): 64 s on 16 vCPUs (Intel Xeon).", "rev-vdW-DF2 relaxation with a search for a lower electronic state in our DFT code, 3 runs (108 atoms): 134 to 460 s each on 16 vCPUs (AMD EPYC 9755).", "r²SCAN+rVV10 spin–orbit single point in our DFT code (108 atoms): 15 s on one H100.", "r²SCAN+rVV10 spin–orbit single point with a search for a lower electronic state in our DFT code, 3 runs (108 atoms): 25 to 52 s each on one H100."]}